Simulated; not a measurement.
{"formula": "Sc6Co5Rh", "space_group": "Cmmm", "property": "electric field gradients and quadrupole couplings", "method": {"name": "r²SCAN", "program": "dft", "known_error": "In our tests on 74 crystals, none a known magnet or with a U, 83 quadrupole couplings lay typically 10% from the measured ones, but small ones can be far off, and in four salts with nearly degenerate d orbitals Fe's Mössbauer splittings were mostly 1.6 to 3 times too large."}, "notes": ["The gradients are for atoms at rest. Vzz is the tensor's principal value of largest size. A coupling is the size of eQVzz/h, for the isotope's tabulated quadrupole moment Q (Stone, IAEA, INDC(NDS)-0833, 2021). A site's number counts its element's sites in the structure's order.", "The gradients are those of the magnetic state, whose order, uneven filling of the orbitals or slight distortion can give a site a gradient or an asymmetry that the structure's symmetry forbids. Where it makes a site's atoms differ, the largest is given. An NQR line leaves out the hyperfine field of that order, which would split it.", "The remaining notes are on the crystal's structure and ground state.", "r²SCAN puts the magnetic metals Cr, Fe and Co too low in energy beside many of their compounds, so one that has been made can seem unstable, most of all where that element is among its competing phases.", "r²SCAN can give a metal moments that are too large, or that the real one lacks, and can choose the wrong order."], "caution": "Some of these results are doubtful; see the notes after them.", "values": {"sites": {"Sc1": {"Vzz_1e21_V_per_m2": 0.8, "asymmetry": 0.82, "Vzz_axis": "along c", "isotope": "45Sc", "quadrupole_coupling_size_MHz": 4.28, "highest_NQR_line_MHz": 0.852}, "Sc2": {"Vzz_1e21_V_per_m2": 0.96, "asymmetry": 0.35, "Vzz_axis": "at 63° to its shortest bond (to Co)", "isotope": "45Sc", "quadrupole_coupling_size_MHz": 5.11, "highest_NQR_line_MHz": 1.08}, "Co1": {"Vzz_1e21_V_per_m2": -1.2, "asymmetry": 0.27, "isotope": "59Co", "quadrupole_coupling_size_MHz": 12.2, "highest_NQR_line_MHz": 2.59}, "Co2": {"Vzz_1e21_V_per_m2": -1.14, "asymmetry": 0.18, "isotope": "59Co", "quadrupole_coupling_size_MHz": 11.5, "highest_NQR_line_MHz": 2.46}, "Co3": {"Vzz_1e21_V_per_m2": -1.47, "asymmetry": 0.08, "isotope": "59Co", "quadrupole_coupling_size_MHz": 15.0, "highest_NQR_line_MHz": 3.2}, "Rh": {"Vzz_1e21_V_per_m2": -2.8, "asymmetry": 0.02}}}, "structure": {"cell": {"a": 4.483, "b": 13.445, "c": 6.249}, "sites": [["Sc", "4k", 0, 0, 0.2466], ["Sc", "8n", 0, 0.3322, 0.2485], ["Co", "2b", 0.5, 0, 0], ["Co", "4i", 0, 0.1661, 0], ["Co", "4j", 0, 0.1666, 0.5], ["Rh", "2c", 0.5, 0, 0.5]], "relaxed_in": "r²SCAN", "starting_structure": "a calculated one from the Alexandria database"}, "ground_state": {"method": "r²SCAN", "program": "dft", "energy_above_hull_meV_per_atom": 4, "magnetic_order": "ferrimagnetic", "kind_of_order_is_decided_in_this_method": false}, "notes_on_the_results": {"notes": ["At Co1, Co2, Co3 and Rh, a coarser mesh of k-points may change the gradient by up to a quarter, or by 0.04 × 10²¹ V/m² where it is small.", "Where the asymmetry is near 1, Vzz's sign and axis say little.", "The remaining notes are on the crystal's structure and ground state.", "The magnetic order is undecided, since the lowest states are too close to rank with confidence."]}, "run_times": {"this_property": ["r²SCAN single point with electric field gradients, 2 runs (12 atoms, spin-polarised): 57 s (480 k-points) and 87 s (960 k-points) on 16 vCPUs (AMD EPYC)."]}}